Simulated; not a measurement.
{"formula": "Ti2GeC", "space_group": "P6_3/mmc", "property": "the elastic constants, and the bulk, shear and Young's moduli, in a hybrid", "method": {"name": "small strains in a hybrid, starting from the crystal as relaxed in r²SCANh", "program": "dft", "run_in": "r²SCANh", "as_run": ["The DFT code strained the relaxed crystal in r²SCANh. Its stresses are corrected for a coarse k-mesh by runs of r²SCAN. r²SCAN has next to no gap there, so a second coarse mesh checks that correction. With unscreened exchange a metal's shear constants may be further off."], "in_general": "The crystal is strained slightly along each independent direction, in the hybrid that relaxed it and its own magnetic order. Each cell's atoms are relaxed on a coarse k-mesh, and r²SCAN's change of stress on a fine one corrects for that, except in a magnetic or correlated insulator, or where a strain nearly closes r²SCAN's gap. The moduli are Hill's means at 0 K. The DFT code relaxes the crystal and each strained cell's atoms, and gives the stresses. Our own scripts combine them and fit the constants.", "caveats": ["Those differ slightly, which adds to the error of any difference between the runs, and can by itself fail a check."]}, "caution": "Some of these results are doubtful; see the notes after them.", "values": {"bulk_modulus_in_GPa": 172, "shear_modulus_in_GPa": 118, "Young's_modulus_in_GPa": 287}, "structure": {"cell": {"a": 3.066, "c": 12.941}, "sites": [["Ti", "4f", "1/3", "2/3", 0.5892], ["Ge", "2c", "1/3", "2/3", 0.25], ["C", "2a", 0, 0, 0]], "relaxed_in": "r²SCANh", "starting_structure": "a calculated one from the Materials Project"}, "notes_on_the_results": {"notes": ["The DFT code strained the relaxed crystal in r²SCANh. Its stresses are corrected for a coarse k-mesh by runs of r²SCAN. r²SCAN has next to no gap there, so a second coarse mesh checks that correction. With unscreened exchange a metal's shear constants may be further off.", "Elastic constants in GPa (atoms relaxed under strains of about 2%, x along a and y in the plane of a and b): C₁₁ = 314, C₁₂ = 88.6, C₁₃ = 108, C₃₃ = 314, C₄₄ = 133.", "A polycrystal, by Hill's mean: bulk modulus 172 GPa, shear modulus 118 GPa, Young's modulus 287 GPa, Poisson's ratio 0.22.", "With 243 k-points on the coarse mesh in place of 128, the bulk and shear moduli are 172 and 119 GPa, and single strains' stiffnesses move by up to 3%.", "Held at r²SCANh's lattice and not its own, and with its atoms relaxed, r²SCAN gives a bulk modulus of 173 GPa and a shear modulus of 117 GPa."], "on_the_method": {"caveats": ["With 243 k-points on the coarse mesh in place of 128, the bulk and shear moduli are 172 and 119 GPa, and single strains' stiffnesses move by up to 3%."]}}, "run_times": {"this_calculation": ["r²SCAN relaxation in a fixed cell for the elastic constants, 5 runs (8 atoms, 2,904 k-points): from 14 s (3 steps) to 74 s (5 steps) on 16 vCPUs, summing to 3.4 min.", "r²SCANh relaxation in a fixed cell for the elastic constants, 4 runs (8 atoms, 128 k-points): from 66 s (4 steps) to 4.1 min (5 steps) on 16 vCPUs (AMD EPYC), summing to 8.2 min.", "r²SCAN single point for the elastic constants, 8 runs (8 atoms): from 8 s (128 k-points) to 14 s (243 k-points) on 4 vCPUs (AMD EPYC), summing to 81 s.", "r²SCAN single point for the elastic constants, 2 runs (8 atoms, 2,904 k-points): 22 to 23 s each on 4 vCPUs (AMD EPYC).", "r²SCAN single point for the elastic constants, 2 runs (8 atoms, 2,904 k-points): 14 to 17 s each on 16 vCPUs (AMD EPYC).", "r²SCANh single point for the elastic constants, 4 runs (8 atoms, 243 k-points): 19 s to 1.7 min each on 16 vCPUs, summing to 3.8 min.", "Together these used 4.4 vCPU-hours."]}}